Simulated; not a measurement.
{"formula": "Ba3Sc4O9", "space_group": "R-3m", "property": "Raman spectrum", "method": {"name": "harmonic modes at Γ, from force constants, Born charges and Raman tensors by perturbation theory in r²SCAN, with Placzek's formula for a powder's areas at 532 nm and 300 K, off resonance", "program": "The DFT code, with our own scripts for the modes, their symmetries and their areas", "known_error": "In our tests on 40 insulators, half of 110 measured Raman lines were met within 1.4%, and nine in ten within 7%; none of those crystals had an imaginary mode at Γ."}, "notes": ["Strongest means of largest area. Widths aren't calculated, and a narrow line may stand taller.", "Only a few kinds of bond are examined in naming a mode's motion, so it may also stretch others.", "Wavevectors q are in the reciprocal axes of the conventional cell.", "The remaining notes are on the crystal's structure and ground state.", "The gap in r²SCAN is typically 20 to 30% too narrow, by our tests."], "caution": "Some of these results are doubtful; see the notes after them.", "structure": {"cell": {"a": 5.789, "c": 23.816}, "sites": [["Ba", "3a", 0, 0, 0], ["Ba", "6c", 0, 0, 0.4211], ["Sc", "6c", 0, 0, 0.1577], ["Sc", "6c", 0, 0, 0.2821], ["O", "9e", 0.5, 0, 0], ["O", "18h", 0.1614, 0.8386, 0.7769]], "relaxed_in": "r²SCAN", "starting_structure": "a calculated one, made by putting other elements into a structure from the Materials Project or the Crystallography Open Database and relaxing it with the learned potential PET-OMat"}, "values": {"lines_allowed_by_symmetry": 11, "strongest_line_cm-1": null, "strongest_line_percent_of_area": null, "strongest_line_efficiency_1e-9_per_cm_per_sr": null, "total_efficiency_1e-9_per_cm_per_sr": null, "lines": [{"frequency_cm-1": 88, "symmetry": "Eg", "area_percent_of_strongest": null, "kinetic_energy_and_motion": "Ba 96%"}, {"frequency_cm-1": 137, "symmetry": "A1g", "area_percent_of_strongest": null, "kinetic_energy_and_motion": "Ba 96%"}, {"frequency_cm-1": 166, "symmetry": "Eg", "area_percent_of_strongest": null, "kinetic_energy_and_motion": "O 88%"}, {"frequency_cm-1": 238, "symmetry": "A1g", "area_percent_of_strongest": null, "kinetic_energy_and_motion": "Sc 98%; stretches Sc–O"}, {"frequency_cm-1": 303, "symmetry": "Eg", "area_percent_of_strongest": null, "kinetic_energy_and_motion": "Sc 80%, O 17%"}, {"frequency_cm-1": 360, "symmetry": "Eg", "area_percent_of_strongest": null, "kinetic_energy_and_motion": "O 70%, Sc 30%; stretches Sc–O"}, {"frequency_cm-1": 360, "symmetry": "A1g", "area_percent_of_strongest": null, "kinetic_energy_and_motion": "Sc 80%, O 18%"}, {"frequency_cm-1": 381, "symmetry": "Eg", "area_percent_of_strongest": null, "kinetic_energy_and_motion": "Sc 71%, O 29%"}, {"frequency_cm-1": 464, "symmetry": "A1g", "area_percent_of_strongest": null, "kinetic_energy_and_motion": "O 87%"}, {"frequency_cm-1": 507, "symmetry": "Eg", "area_percent_of_strongest": null, "kinetic_energy_and_motion": "O 95%; stretches Sc–O"}, {"frequency_cm-1": 658, "symmetry": "A1g", "area_percent_of_strongest": null, "kinetic_energy_and_motion": "O 94%; stretches Sc–O"}], "optical_modes_by_where_symmetry_allows_them": {"Raman": "5A1g + 6Eg", "infrared": "7A2u + 9Eu", "neither Raman nor infrared": "2A1u + A2g"}, "mean_electronic_permittivity": 4.33}, "ground_state": {"method": "r²SCAN", "program": "dft", "energy_above_hull_meV_per_atom": 0, "magnetic_order": "none"}, "notes_on_the_results": {"notes": ["By the unsettled areas, the line of largest area, at 658 cm⁻¹ and of symmetry A1g, has an efficiency of 32.6 × 10⁻⁹ per cm and steradian, and 21% of the area of all the lines. Together, they have 158 × 10⁻⁹ per cm and steradian.", "The line at 238 cm⁻¹ is 82% as strong as the strongest, so a small error could make them change places.", "No strongest line or area counts as a value, since the structure is unstable as calculated.", "In the vibration at 658 cm⁻¹, with the largest move of an atom taken as 0.1 Å, the first-order changes of length include −0.10 to +0.11 Å for Sc–O (2.06 to 2.25 Å long, and changing most at 2.14) and 0.00 to +0.03 Å for Ba–O (2.68 to 3.14 Å long, and changing most at 3.14).", "For the three strongest lines by the unsettled areas, the sites with at least 15% of the kinetic energy are: O2 (94%) in the A1g line at 658 cm⁻¹; Sc1 (96%) in the A1g line at 238 cm⁻¹; O2 (95%) in the Eg line at 507 cm⁻¹. An element's sites are numbered in the structure's order.", "An imaginary frequency means that in r²SCAN the crystal would distort along that vibration. Moving the atoms along the vibration at 58i cm⁻¹ would lower the space group to R-3.", "An imaginary mode, A2g at 58i cm⁻¹, isn't Raman-active, and so isn't among the lines.", "Its harmonic spectrum, by frozen waves, has a mode of 87i cm⁻¹ at q = (0, 0, 3/2), so the crystal may distort at 0 K, and all of this is for the undistorted structure."]}, "run_times": {"this_property": ["r²SCAN DFPT Γ-point phonons, permittivity and Born charges with their ground state (16 atoms, 49 k-points, further k-points of its own for the field's response): 27 s on 16 vCPUs (AMD EPYC).", "r²SCAN DFPT Raman tensors and χ⁽²⁾ with their ground state (16 atoms, 3×3×3 k-mesh, 5×5×5 k-mesh for the density and further k-points of its own for the field's response): 61 s on 16 vCPUs (AMD EPYC).", "Together these used 23 vCPU-minutes."]}}